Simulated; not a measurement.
{"series": "Rh(C2H4)2(Cp)* → Rh(C2H4)(Cp)* + C2H4* (Cp is cyclopentadienyl, C5H5) on Rh(111)", "what_changes": "the layer that covers the face", "about": "These values are gathered from the members' own records, and the series may have further members that aren't given here. A pair of members is compared in the methods that have both. The methods disagree on it if two put it in opposite orders, each by more than any stated margin, and it's otherwise too close to tell if one is within that margin. Signs are counted likewise. A percentage is null where the mean size is within the margin. Agreement between methods doesn't show that they're right.", "quantities": [{"quantity": "the top above the free molecule, in eV", "methods_and_checks": ["Plane-wave PAW DFT. rev-vdW-DF2 made the structures and vibrations, from starts that learned potentials proposed, and r²SCAN+rVV10, optB88-vdW and RPBE are single points on those structures. optB88-vdW is close kin to rev-vdW-DF2, so their agreement shows little. RPBE has no dispersion, so it binds large fragments too weakly, to the slab and to each other. A star marks what is adsorbed. Energies are electronic, with no zero-point energy unless they say so. PET-MAD ran with D3 dispersion. A covered cell keeps its whole layer, and no barrier to getting through that is counted. Against 15 barriers of small molecules on Ru, Rh, Ir and NiAl, derived from measurements (three are those of functionals that match molecular beams, one of them RPBE), the mean absolute error was 0.41 eV (46% of the mean size) in rev-vdW-DF2, 0.50 (55%) in r²SCAN+rVV10, 0.35 (39%) in optB88-vdW and 0.16 (18%) in RPBE. On average rev-vdW-DF2 put the 7 from the gas 0.56 eV (77%) too low, the 5 splittings on the surface 0.29 eV (31%) too low and the 3 recombinations 0.28 eV (22%) too high. In rev-vdW-DF2, 29 differences between them of over 0.2 eV (0.87 on average) were 58% off, and 86% had the right sign. So rev-vdW-DF2 missed our pass mark (0.2 eV and 25%, with differences under 50% off and 85% right in sign). RPBE met it. Trends between faces are barely tested. No measured case had a halogen, a precursor or a large ligand, or was on Mo or a silicide. That check is of clean faces. Among spectators only two values were checked, water's binding among O on Ru and CO's barrier to burning among O on Rh (with 0.44 of a layer, against the measured 0.5), and the mean absolute error was 0.18 eV (20% of the mean size) in rev-vdW-DF2, 0.33 (37%) in r²SCAN+rVV10, 0.18 (21%) in optB88-vdW and 0.27 (30%) in RPBE. These are too few for a pass."], "members": [{"member": "none", "r²SCAN+rVV10": -0.19, "optB88-vdW": 0.13, "RPBE": 1.76}, {"member": "(Cp)*, 2 in the cell, or 1.3 a nm² (Cp is cyclopentadienyl, C5H5)", "note": "Its own record lists doubts.", "rev-vdW-DF2": -0.03, "r²SCAN+rVV10": -0.25, "RPBE": 1.54}, {"member": "(Cp)*, 3 in the cell, or 1.9 a nm² (Cp is cyclopentadienyl, C5H5)", "note": "On the lowest proposed path DFT couldn't converge this step's saddle, so the barrier is only an estimate, which may be too high or too low. Its own record lists doubts.", "rev-vdW-DF2": 0.1, "r²SCAN+rVV10": -0.1, "optB88-vdW": -0.04, "RPBE": 1.91}, {"member": "NH*, 6 in the cell, or 3.8 a nm²", "note": "On the lowest proposed path DFT couldn't converge this step's saddle, so the barrier is only an estimate, which may be too high or too low. Its own record lists doubts.", "rev-vdW-DF2": 0.23, "r²SCAN+rVV10": 0.01, "optB88-vdW": 0.14, "RPBE": 1.78}, {"member": "H*, 8 in the cell, or 5.1 a nm²", "note": "On the lowest proposed path DFT couldn't converge this step's saddle, so the barrier is only an estimate, which may be too high or too low. Its own record lists doubts.", "r²SCAN+rVV10": -0.42, "optB88-vdW": -0.26, "RPBE": 1.32}, {"member": "O*, 8 in the cell, or 5.1 a nm²", "note": "On the lowest proposed path DFT couldn't converge this step's saddle, so the barrier is only an estimate, which may be too high or too low. Its own record lists doubts.", "rev-vdW-DF2": 0.14, "r²SCAN+rVV10": -0.17, "optB88-vdW": -0.02, "RPBE": 1.78}, {"member": "NH*, 9 in the cell, or 5.7 a nm²", "rev-vdW-DF2": 0.76, "r²SCAN+rVV10": 0.62, "optB88-vdW": 0.48, "RPBE": 1.71}, {"member": "CO*, 12 in the cell, or 7.6 a nm²", "note": "Its own record lists doubts.", "rev-vdW-DF2": 0.1, "r²SCAN+rVV10": -0.35, "optB88-vdW": 0.01, "RPBE": 3.11}, {"member": "O*, 16 in the cell, or 10.2 a nm²", "note": "Its own record lists doubts.", "rev-vdW-DF2": -0.72, "r²SCAN+rVV10": -0.94, "optB88-vdW": -1.06, "RPBE": 0.94}, {"member": "H*, 20 in the cell, or 12.7 a nm²", "note": "On the lowest proposed path DFT couldn't converge this step's saddle, so the barrier is only an estimate, which may be too high or too low. Its own record lists doubts.", "rev-vdW-DF2": 0.15, "r²SCAN+rVV10": -0.07, "optB88-vdW": 0.03, "RPBE": 1.57}]}]}